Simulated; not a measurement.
{"formula": "LiSr2CuN2", "space_group": "P4_2/mnm", "property": "spin–orbit splittings at the band edges", "method": {"name": "r²SCAN with spin–orbit coupling", "program": "dft", "known_error": "In our tests on 11 semiconductors with no atom heavier than tellurium, r²SCAN's split-off energies were typically 5% under the measured ones (in Carrier and Wei, arXiv:cond-mat/0403409), while its gaps are usually too narrow, and its spin splittings have had only one test against measurement (Sakano et al., arXiv:1205.3005)."}, "notes": ["The bands, and so the gap, were made self-consistent with spin–orbit coupling, with no atom moved.", "The crystal has an inversion, which with time reversal keeps every level twofold, so no band's spins are split."], "values": {"r²SCAN_gap_without_the_coupling_eV": 0.54, "r²SCAN_gap_with_the_coupling_eV": 0.54, "valence_top_at": "Γ", "conduction_bottom_at": "Γ", "valence_spin_splitting_meV": 0, "valence_spin_splitting_coefficient_α_eV_Å": 0, "conduction_spin_splitting_meV": 0, "conduction_spin_splitting_coefficient_α_eV_Å": 0}, "structure": {"cell": {"a": 5.406, "c": 7.245}, "sites": [["Li", "2a", 0, 0, 0], ["Sr", "4d", 0, 0.5, 0.25], ["Cu", "2b", 0, 0, 0.5], ["N", "4f", 0.2551, 0.2551, 0]], "relaxed_in": "r²SCAN", "starting_structure": "a calculated one, made by putting other elements into a structure from the Materials Project or the Crystallography Open Database and relaxing it with the learned potential PET-OMat"}, "ground_state": {"method": "r²SCAN", "program": "dft", "energy_above_hull_meV_per_atom": 0, "magnetic_order": "none"}, "notes_on_the_results": {"notes": ["Without the coupling, the valence edge at Γ has three levels within 291 meV. With it, the second pair of levels there lies 277 meV lower than the first, and the third 305 meV lower. The closest fit to one threefold level has a split-off energy of 39 meV. That doesn't count as a value, since unrelated levels can fit so small an energy by chance.", "Without the coupling, the conduction edge isn't a threefold level that lies clear of the other bands, so it gets no split-off energy.", "The remaining notes are on the crystal's structure and ground state.", "At its size, the gap in r²SCAN is typically 20 to 40% too narrow, by our tests, and can be under half the real one."]}, "run_times": {"this_property": ["r²SCAN+SOC single point with band energies (12 atoms, 64 k-points, with a search for the band edges over many further k-points): 6 s on 16 vCPUs (AMD EPYC)."]}}